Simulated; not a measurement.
{"formula": "MgTa2N4", "space_group": "Cmcm", "property": "surface energy and band edges", "of": {"face": "(0 0 1)", "terminations": ["N, with Ta at 0.34 Å beneath it as cut", "MgN, with N at 1.41 Å beneath it as cut"]}, "method": {"name": "r²SCAN on a slab", "program": "dft"}, "notes": ["The slab's two sides differ, so its energy and stress are their means, and any pair of numbers is in the order of the terminations.", "The slab is bare and stoichiometric. A learned potential (PET-OMat) chose its cut.", "The values leave out spin–orbit coupling."], "caution": "Some of these results are doubtful; see the notes after them.", "values": {"mean_surface_energy_J_per_m2": null, "ionisation_energy_eV": null, "electron_affinity_eV": null}, "structure": {"cell": {"a": 3.017, "b": 9.892, "c": 10.418}, "sites": [["Mg", "4c", 0, 0.1127, 0.25], ["Ta", "8f", 0, 0.3682, 0.0811], ["N", "4a", 0, 0, 0], ["N", "4c", 0, 0.4583, 0.25], ["N", "8f", 0, 0.2631, 0.6142]], "relaxed_in": "r²SCAN", "starting_structure": "a calculated one from the Alexandria database", "slab": {"atoms": 42, "thickness_A": 31.3, "surface_cell": {"a": 3.02, "b": 5.17, "gamma": 73.0}}}, "ground_state": {"method": "r²SCAN", "program": "dft", "energy_above_hull_meV_per_atom": 89, "magnetic_order": "none"}, "notes_on_the_results": {"notes": ["As cut, the slab seems to have an electric field inside, from a polar cut or from charge that passes between its sides, and it wasn't relaxed. Another termination of this face needn't have one. Such a field tilts a slab's levels, and makes its energy depend on its thickness. So its figures are unreliable, and none is given as a value.", "The cut breaks 13.4 Mg–N (2.41 Å) and 6.7 Ta–N (1.97 Å) bonds per nm², besides 6.7 Mg–N (2.83 Å) contacts, for the two new faces together.", "The remaining notes are on the crystal's structure and ground state.", "At its size, the gap in r²SCAN is typically 20 to 40% too narrow, by our tests, and can be under half the real one."], "on_the_method": {"known_error": "None applies, since it gives no value."}}, "run_times": {"this_property": ["The learned potential PET-OMat, first guess at the structure, which DFT may not use (14 atoms): 8 s on 4 vCPUs (AMD EPYC).", "The learned potential PET-OMat, screening and relaxations of candidate slabs, 3 runs (at most 128 atoms): from 78 s (1 face) to 11 min (13 faces) on 16 vCPUs (AMD EPYC), summing to 15 min.", "r²SCAN relaxation in a fixed cell (70 atoms, 12 k-points, cell with vacuum, 8 steps): 4 s on one H100 GPU.", "r²SCAN relaxation in a fixed cell (56 atoms, 24 k-points, cell with vacuum, 7 steps): 3.0 min on 16 vCPUs (Intel Xeon).", "r²SCAN single point (70 atoms, 15 k-points, cell with vacuum): 3 s on one H100 GPU.", "r²SCAN single point, 2 runs (14 atoms): 30 s (240 k-points) and 52 s (1,386 k-points) on 4 vCPUs (Intel Xeon).", "r²SCAN single point, 2 runs: 13 s (28 atoms, 120 k-points) and 31 s (56 atoms, 30 k-points, cell with vacuum) on 16 vCPUs.", "r²SCAN relaxation in a fixed cell, 4 runs (cell with vacuum): from 75 s (98 atoms, 9 k-points, 7 steps) to 2.3 min (154 atoms, 9 k-points, 8 steps) on 16 vCPUs (AMD EPYC), summing to 6.6 min.", "r²SCAN single point, 10 runs: from 9 s (14 atoms, 207 k-points) to 2.4 min (42 atoms, 198 k-points, cell with vacuum) on 16 vCPUs (AMD EPYC), summing to 8.1 min.", "r²SCAN single point (14 atoms, 240 k-points): 22 s on 4 vCPUs (AMD EPYC).", "r²SCAN single point with band energies, 3 runs (cell with vacuum): from 80 s (112 atoms, 15 k-points, bands at 14 k-points) to 2.3 min (154 atoms, 9 k-points, bands at 12 k-points) on 16 vCPUs (AMD EPYC), summing to 5.3 min.", "r²SCAN single point with band energies, 2 runs (14 atoms, bands at 1 k-point): 10 s (96 k-points) and 13 s (180 k-points) on 4 vCPUs (AMD EPYC).", "HSE06 single point with band energies (14 atoms, 96 k-points, bands at 2 k-points): 29 s on 16 vCPUs (AMD EPYC).", "HSE06 single point, 3 runs (cell with vacuum): from 2.7 min (70 atoms, 6 k-points) to 4.6 min (98 atoms, 4 k-points) on 16 vCPUs (AMD EPYC), summing to 10 min.", "Together these used 13 vCPU-hours and 8 s of an H100.", "These runs were for 4 cuts of its faces together."]}}